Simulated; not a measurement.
{"material": "amorphous SiO₂/largely crystalline HfO₂ with an oxide layer of 75% Ga and 25% Sm", "family": "dipole layers between amorphous silica and largely crystalline hafnia", "design": {"dopant": "Ga", "codopant": "Sm", "share": 25}, "added_cations_1e14_per_cm2": {"Ga": 5.44, "Sm": 1.81}, "method": "Learned potentials made this structure. NEP89 quenched the two films, and PET-MAD relaxed them, and then, with every mass set to 25 u, melted the middle of the stack at 5000 K, held it at 3200 K for 4.5 ps, cooled it to 1400 K in 9 ps and then to 100 K, and relaxed it. r²SCAN in our DFT code at 500 eV (PAW, Γ point, dipole correction) then relaxed it for up to 12 steps, towards 0.12 eV/Å. Atoms tagged 0 stayed where the potentials put them, and those tagged 2 moved as one body. The undoped stacks' and crystalline oxides' values were calculated beforehand in our DFT code, with the same PAW files. A threshold shift is the vacuum step of a blank, which is the same stack with a layer of HfO₂, less this stack's. The learned potential is poor for open 4f shells, so it melted Y in place of Sm, and only the DFT relaxation tells the two apart. There Sm is trivalent, with its 4f electrons held in the core, so their levels are left out of the gap.", "check_against_measurements": "This method missed its check: for six elements, differences between mean shifts were 0.32 V off, where 0.25 was allowed and predicting no change gives 0.44. That supports a large change's direction, and not its size. The other quantities are unchecked. No measured shift was compared for Ga. No measured shift was compared for Sm.", "limits": "There is no silicon channel, gate metal or fixed charge, and the layer was put at the interface by hand. The potentials have no explicit long-range electrostatics. PET-MAD's energies favour large dipoles more than r²SCAN's do, so it probably exaggerates differences between layers. The slab's free faces can set its gap. The melt's height is fixed by an assumed volume for each oxide, which the added thickness mostly repeats.", "note": "This is one small glass. Its step scatters from glass to glass by 0.6 to 1.2 V, depending on the layer, so only the mean of many is a prediction. A state's shares are as our DFT code divides it among the atoms, and another division would give other shares.", "caution": "Some of these results are doubtful; see the notes after them.", "zero_of_the_shifts": "The blank only adds HfO₂ to HfO₂, which should shift nothing, yet its vacuum step lies 0.26 ± 0.05 V from that of the stack with no layer, for an unknown cause. So the zero of these shifts is unsure by about that much, and those from the blank were mostly more negative than the measured ones. This layer's mean shift is negative from the blank and positive from the stack with no layer, so the calculation doesn't show which way it moves a threshold.", "threshold_shift_of_all_cells_V": {"mean": -0.118, "standard_error": 0.086, "cells": 127, "mean_from_the_stack_with_no_layer": 0.145}, "r2SCAN": {"vacuum_step_hafnia_less_silica_eV": -1.74, "slab_gap_eV": 3.858, "highest_filled_state_shares": {"Si": 0.02, "O": 0.95, "Hf": 0.0, "Ga": 0.01, "Sm": 0.01}, "lowest_empty_state_shares": {"Si": 0.02, "O": 0.51, "Hf": 0.26, "Ga": 0.2, "Sm": 0.01}, "threshold_shift_V": 0.114, "largest_force_left_eV_per_angstrom": 0.077, "dopants": {"Ga": {"effective_coordination_number": 3.74, "oxygen_bond_angstrom": 1.833, "share_of_its_oxygens_on_Si": 0.52, "share_of_its_oxygens_on_Hf": 0.52}, "Sm": {"effective_coordination_number": 5.02, "oxygen_bond_angstrom": 2.326, "share_of_its_oxygens_on_Si": 0.55, "share_of_its_oxygens_on_Hf": 0.45}}, "Si_O_Si_bridges": 40, "oxygens_on_one_Si": 16, "O_O_bonds": 0}, "structure_from_the_learned_potentials": {"cell_angstrom": [10.5, 10.5, 29.0], "elements": "Si Si O O Si O O Si O Si Si Si O O O O Si Si O O O O Si O O O O O Si O Si O O O O O Si O Si O Si O O O O O O O O O Si O Si Si Si Si O Si O O O O O Si Si O O O O O O Si O O O O O O Hf O O O O O Hf O O Hf O Hf O O Hf O O O Hf Hf O Hf Hf O O Hf O O O O Hf Hf O Hf Hf Hf O O O O Hf O O O O O O O Hf O Hf Hf O O Hf O O O O Hf Hf Hf O Hf O O Ga O Ga O O O O O O O O O Ga Ga Sm Ga Sm Ga O O", "tags": "10011110111001011101001010100101101010011100011111101000111000010011101011221221211222222111112112122221121222212121111222111111212221212121112211111111111111111111", "positions_angstrom": [[7.748, 9.124, 16.649], [10.06, 7.42, 6.424], [2.42, 7.739, 7.562], [3.601, 8.213, 9.995], [2.469, 3.651, 14.02], [0.637, 3.493, 9.593], [6.496, 5.333, 10.442], [6.4, 3.985, 6.97], [7.861, 9.519, 9.341], [7.826, 5.987, 16.251], [10.157, 3.683, 10.885], [7.18, 6.887, 6.117], [9.618, 8.591, 7.475], [3.4, 2.707, 14.908], [2.889, 2.609, 8.486], [0.894, 9.814, 10.357], [3.335, 2.604, 11.195], [7.818, 4.892, 9.604], [6.654, 5.325, 6.027], [2.524, 3.295, 12.435], [2.307, 5.9, 5.766], [6.117, 7.909, 5.387], [6.499, 6.247, 11.81], [0.992, 3.598, 6.96], [3.917, 3.835, 10.238], [8.722, 7.001, 5.558], [1.354, 9.315, 12.987], [6.251, 1.048, 8.534], [8.091, 9.01, 7.84], [5.746, 5.555, 13.061], [3.432, 8.661, 8.412], [0.956, 3.655, 14.679], [1.133, 9.544, 18.575], [0.709, 1.144, 8.408], [8.08, 6.53, 12.142], [4.889, 4.062, 7.54], [9.429, 6.441, 11.22], [2.571, 5.163, 8.241], [4.986, 8.916, 6.012], [3.394, 7.385, 12.662], [1.741, 0.346, 9.466], [10.381, 7.694, 11.45], [0.806, 8.001, 5.52], [0.138, 6.085, 7.184], [6.625, 2.439, 6.389], [6.479, 0.415, 12.959], [5.646, 10.247, 10.557], [10.369, 5.137, 11.646], [2.447, 1.37, 10.557], [8.871, 6.17, 9.694], [4.203, 8.223, 11.516], [2.778, 10.134, 8.405], [0.31, 9.239, 11.794], [1.266, 2.675, 8.295], [3.678, 4.028, 8.606], [6.469, 0.862, 6.909], [5.717, 7.642, 11.477], [5.221, 0.376, 11.977], [8.624, 3.734, 10.373], [7.447, 4.266, 8.169], [7.717, 10.283, 6.853], [4.834, 8.659, 7.618], [3.55, 8.438, 5.325], [6.94, 0.286, 9.773], [1.484, 5.181, 7.015], [7.299, 7.582, 7.603], [5.327, 6.171, 18.132], [7.732, 1.346, 10.637], [10.237, 2.444, 11.917], [5.354, 0.035, 5.984], [4.129, 9.691, 12.351], [2.321, 7.546, 5.947], [2.62, 5.947, 18.038], [1.361, 7.831, 15.675], [3.652, 4.34, 23.624], [6.098, 7.834, 23.671], [7.805, 0.48, 19.896], [6.417, 6.083, 21.859], [7.534, 0.835, 22.139], [8.987, 9.263, 17.635], [3.696, 6.079, 21.663], [1.108, 0.899, 16.038], [2.641, 7.756, 20.034], [8.951, 9.582, 21.662], [7.535, 4.334, 22.145], [8.905, 7.835, 23.62], [3.651, 0.835, 23.614], [2.286, 7.832, 22.141], [6.092, 0.83, 23.664], [1.258, 4.38, 18.293], [4.993, 4.268, 19.852], [9.445, 9.997, 12.206], [9.584, 9.461, 19.539], [7.995, 7.926, 20.012], [8.899, 0.837, 23.616], [4.599, 1.852, 11.876], [1.421, 7.599, 17.667], [10.199, 6.082, 23.248], [10.212, 0.957, 19.426], [2.286, 4.334, 22.145], [4.951, 9.58, 23.243], [6.416, 2.585, 21.857], [1.171, 9.583, 21.861], [6.382, 4.354, 18.375], [4.469, 7.44, 15.274], [6.096, 4.33, 23.675], [0.422, 5.738, 17.052], [8.945, 2.588, 21.663], [4.948, 6.081, 23.251], [2.282, 0.834, 22.144], [3.696, 2.59, 21.665], [9.011, 6.175, 19.6], [7.537, 7.832, 22.145], [3.92, 2.455, 19.519], [1.167, 6.082, 21.854], [2.521, 2.817, 17.947], [8.922, 5.986, 15.133], [8.904, 2.478, 14.977], [9.101, 2.658, 19.361], [8.903, 4.34, 23.621], [3.699, 9.58, 21.659], [1.166, 2.583, 21.854], [10.221, 4.391, 19.607], [5.136, 8.581, 19.323], [2.481, 4.39, 20.026], [7.694, 4.329, 20.003], [1.31, 1.049, 18.022], [4.949, 0.714, 19.779], [10.198, 9.582, 23.25], [3.83, 6.003, 19.617], [0.848, 7.83, 23.671], [0.842, 0.834, 23.672], [4.948, 2.583, 23.25], [5.107, 2.827, 17.806], [0.846, 4.33, 23.671], [7.788, 2.842, 17.868], [3.655, 7.833, 23.613], [3.365, 9.641, 19.424], [10.197, 2.583, 23.248], [5.102, 7.91, 17.145], [6.77, 4.709, 16.137], [4.223, 1.671, 16.333], [6.422, 9.581, 21.851], [8.945, 6.085, 21.663], [4.288, 6.249, 13.86], [7.812, 9.878, 15.262], [6.309, 0.235, 14.72], [7.186, 7.539, 16.359], [8.125, 5.746, 17.856], [3.35, 0.504, 17.754], [10.495, 2.772, 17.613], [2.4, 0.969, 20.036], [4.522, 10.402, 15.251], [10.442, 7.469, 19.214], [3.273, 8.486, 17.548], [6.139, 1.86, 15.589], [7.535, 2.938, 15.991], [9.025, 1.143, 11.812], [2.845, 9.039, 14.426], [0.048, 2.306, 15.611], [0.523, 5.943, 14.895], [6.314, 10.034, 19.401], [2.798, 5.237, 14.258], [6.388, 9.618, 17.448]]}, "structure_after_r2SCAN": {"cell_angstrom": [10.5, 10.5, 29.0], "elements": "Si Si O O Si O O Si O Si Si Si O O O O Si Si O O O O Si O O O O O Si O Si O O O O O Si O Si O Si O O O O O O O O O Si O Si Si Si Si O Si O O O O O Si Si O O O O O O Si O O O O O O Hf O O O O O Hf O O Hf O Hf O O Hf O O O Hf Hf O Hf Hf O O Hf O O O O Hf Hf O Hf Hf Hf O O O O Hf O O O O O O O Hf O Hf Hf O O Hf O O O O Hf Hf Hf O Hf O O Ga O Ga O O O O O O O O O Ga Ga Sm Ga Sm Ga O O", "tags": "10011110111001011101001010100101101010011100011111101000111000010011101011221221211222222111112112122221121222212121111222111111212221212121112211111111111111111111", "positions_angstrom": [[7.894, 8.493, 16.329], [10.06, 7.42, 6.424], [2.42, 7.739, 7.562], [3.565, 8.1, 9.949], [2.634, 3.228, 13.931], [0.655, 3.478, 9.616], [6.517, 5.28, 10.381], [6.4, 3.985, 6.97], [7.901, 9.535, 9.335], [7.889, 5.375, 15.94], [10.155, 3.584, 10.898], [7.18, 6.887, 6.117], [9.618, 8.591, 7.475], [3.592, 2.184, 14.645], [2.889, 2.609, 8.486], [0.816, 9.738, 10.255], [3.401, 2.46, 11.094], [7.853, 4.828, 9.596], [6.654, 5.325, 6.027], [2.564, 3.106, 12.327], [2.307, 5.9, 5.766], [6.117, 7.909, 5.387], [6.505, 6.138, 11.767], [0.992, 3.598, 6.96], [3.972, 3.764, 10.219], [8.722, 7.001, 5.558], [1.354, 9.294, 12.842], [6.251, 1.048, 8.534], [8.091, 9.01, 7.84], [5.792, 5.326, 12.957], [3.432, 8.661, 8.412], [1.131, 3.13, 14.597], [1.247, 8.933, 18.263], [0.709, 1.144, 8.408], [8.072, 6.479, 12.109], [4.889, 4.062, 7.54], [9.436, 6.363, 11.221], [2.571, 5.163, 8.241], [4.986, 8.916, 6.012], [3.296, 7.107, 12.537], [1.696, 0.293, 9.432], [10.399, 7.603, 11.434], [0.806, 8.001, 5.52], [0.138, 6.085, 7.184], [6.625, 2.439, 6.389], [6.492, 0.114, 12.802], [5.603, 10.1, 10.421], [10.342, 5.036, 11.726], [2.44, 1.272, 10.509], [8.935, 6.074, 9.691], [4.128, 8.03, 11.472], [2.778, 10.134, 8.405], [0.265, 9.184, 11.704], [1.266, 2.675, 8.295], [3.678, 4.028, 8.606], [6.469, 0.862, 6.909], [5.663, 7.5, 11.482], [5.192, 0.153, 11.872], [8.633, 3.654, 10.362], [7.447, 4.266, 8.169], [7.717, 10.283, 6.853], [4.834, 8.659, 7.618], [3.55, 8.438, 5.325], [6.924, 0.259, 9.772], [1.484, 5.181, 7.015], [7.299, 7.582, 7.603], [5.432, 5.576, 17.816], [7.654, 1.298, 10.721], [10.215, 2.331, 11.902], [5.354, 0.035, 5.984], [4.086, 9.496, 12.271], [2.321, 7.546, 5.947], [2.727, 5.301, 17.688], [1.334, 7.336, 15.452], [3.777, 3.71, 23.284], [6.223, 7.204, 23.332], [7.931, -0.116, 19.574], [6.542, 5.452, 21.52], [7.659, 0.204, 21.8], [9.152, 8.584, 17.303], [3.822, 5.449, 21.324], [1.311, 0.231, 15.66], [2.761, 7.119, 19.707], [9.076, 8.952, 21.323], [7.66, 3.703, 21.806], [9.03, 7.204, 23.28], [3.776, 0.205, 23.275], [2.411, 7.201, 21.801], [6.218, 0.2, 23.325], [1.368, 3.755, 17.89], [5.119, 3.683, 19.559], [9.398, 9.909, 12.15], [9.715, 8.836, 19.218], [8.121, 7.286, 19.676], [9.024, 0.206, 23.276], [4.64, 1.665, 11.77], [1.514, 6.971, 17.4], [10.324, 5.452, 22.909], [10.332, 0.34, 19.068], [2.411, 3.703, 21.806], [5.076, 8.95, 22.903], [6.541, 1.954, 21.517], [1.296, 8.953, 21.522], [6.507, 3.765, 18.072], [4.541, 7.078, 15.056], [6.221, 3.699, 23.335], [0.477, 5.179, 16.768], [9.07, 1.957, 21.323], [5.073, 5.45, 22.911], [2.408, 0.204, 21.804], [3.821, 1.96, 21.325], [9.158, 5.554, 19.261], [7.662, 7.202, 21.805], [4.029, 1.874, 19.214], [1.292, 5.451, 21.514], [2.676, 2.193, 17.569], [8.95, 5.306, 14.798], [9.046, 1.776, 14.576], [9.225, 2.036, 19.021], [9.028, 3.71, 23.281], [3.824, 8.95, 21.319], [1.291, 1.952, 21.514], [10.356, 3.75, 19.227], [5.269, 8.025, 19.002], [2.589, 3.735, 19.664], [7.829, 3.709, 19.674], [1.446, 0.418, 17.692], [5.058, 0.132, 19.484], [10.323, 8.951, 22.91], [3.93, 5.371, 19.267], [0.973, 7.2, 23.331], [0.967, 0.204, 23.333], [5.073, 1.952, 22.91], [5.276, 2.212, 17.576], [0.971, 3.7, 23.332], [7.961, 2.285, 17.514], [3.78, 7.203, 23.274], [3.482, 9.025, 19.105], [10.322, 1.953, 22.908], [5.23, 7.362, 16.869], [6.855, 4.087, 15.836], [4.39, 1.136, 16.092], [6.547, 8.951, 21.512], [9.07, 5.454, 21.323], [4.26, 5.947, 13.663], [7.961, 9.242, 14.937], [6.457, -0.346, 14.511], [7.285, 6.933, 16.039], [8.216, 5.158, 17.539], [3.474, -0.125, 17.425], [10.628, 2.101, 17.219], [2.502, 0.37, 19.689], [4.703, 9.882, 15.088], [10.588, 6.871, 18.986], [3.37, 7.856, 17.292], [6.321, 1.279, 15.39], [7.722, 2.37, 15.641], [8.913, 1.085, 11.958], [2.716, 8.855, 14.43], [0.208, 1.659, 15.266], [0.566, 5.482, 14.454], [6.428, 9.488, 19.058], [2.943, 4.799, 14.243], [6.57, 9.042, 17.144]]}, "notes_on_the_results": {"known_limit": "Where our DFT code holds a lanthanide's 4f shell in the core, it uses pslibrary's PAW files with an added f projector. That projector was set by agreement with VASP, so a repeat in VASP isn't wholly independent. "}, "run_times": ["melt and quench of 2 cells with the learned potential PET-MAD, 64 runs (164 atoms): 2,119 to 5,181 s each on 4 vCPUs (AMD EPYC, Intel Xeon).", "r²SCAN relaxation in our DFT code, 128 runs (164 atoms): 123 to 855 s each on 16 vCPUs (AMD EPYC, Intel Xeon).", "HSE06 single point in our DFT code, 4 runs (164 atoms): 440 to 937 s each on 16 vCPUs (AMD EPYC, Intel Xeon)."]}